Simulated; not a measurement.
{"formula": "Zn3O(SO4)2", "space_group": "P2_1/m", "property": "point defect", "of": {"defect": "O vacancy", "site": ["O", "2e", 0.9775, 0.25, 0.506]}, "method": {"name": "HSE06 supercell at one k-point, with the atoms held where r²SCAN left them after a search in PBEsol, and corrected for its size", "program": "VASP 6.6.1, with our DFT code for the band gap and the permittivities, and pydefect 0.10.1 for the correction", "known_error": "Seven anion vacancies' levels were 0.5 eV from measured ones on average."}, "notes": ["Only the nearest neighbours are listed, so longer bonds may be left out.", "The remaining notes are on the crystal's structure and ground state.", "The gap in r²SCAN is typically 20 to 30% too narrow, by our tests."], "caution": "Some of these results are doubtful; see the notes after them.", "structure": {"cell": {"a": 7.397, "b": 6.651, "c": 7.934, "beta": 117.83}, "sites": [["Zn", "2a", 0, 0, 0], ["Zn", "2e", 0.1662, 0.25, 0.7778], ["Zn", "2e", 0.3743, 0.25, 0.2572], ["S", "2e", 0.5556, 0.25, 0.7143], ["S", "2e", 0.8489, 0.25, 0.3], ["O", "2e", 0.1301, 0.25, 0.008], ["O", "2e", 0.3983, 0.25, 0.5135], ["O", "2e", 0.4529, 0.25, 0.8351], ["O", "2e", 0.6333, 0.25, 0.2556], ["O", "2e", 0.9775, 0.25, 0.506], ["O", "4f", 0.1085, 0.5698, 0.7869], ["O", "4f", 0.3108, 0.5703, 0.2422]], "relaxed_in": "r²SCAN", "starting_structure": "a measured one from the Crystallography Open Database"}, "values": {"host_band_gap_eV": 5.62, "stable_charges": [2, 0], "further_charges_may_be_stable": true, "transition_levels": [{"charges": "+2/0", "above_valence_band_eV": 1.9, "below_conduction_band_eV": 3.72}]}, "ground_state": {"method": "r²SCAN", "program": "our DFT code", "energy_above_hull_meV_per_atom": 6, "magnetic_order": "none"}, "notes_on_the_results": {"notes": ["Charges from +2 to 0 were calculated, in a supercell of 84 atoms whose images lie 9.9 Å apart. There, at one mean-value k-point, away from Γ, VASP relaxed eight defect structures with PBEsol, and then, with r²SCAN, the best at each charge that the defect held. A relaxation stops, often at its first step in the second functional, once it is predicted to gain under 4 meV more in the first or 8 meV in the second, and that gain is counted. One that runs out of steps may have up to 50 meV left. The size correction (after Kumagai and Oba) uses a static permittivity of 7.2 to 14.0 by axis. Of two sites it is on the one that is lowest at a charge of +2, by 0.11 eV in PBEsol. Its other charges were started only there, and on another site its levels may differ. Of the seven sites that O has, only three were calculated.", "VASP then ran HSE06 on three of the defect's structures and on the perfect cell, with the atoms held. Those are the states that were stable in r²SCAN or might become so, and the hybrid hasn't tested any other charge. The valence-band top is the perfect cell's highest level, moved by r²SCAN's step from its k-point to the true top, and the gap of 5.6 eV is HSE06's by our DFT code.", "As the Fermi level rises through the gap, the defect's charge goes from +2 to 0. (+2/0) lies 1.90 eV above the valence-band top and 3.72 eV below the conduction-band bottom. It takes more than one electron at once (negative U), and there the charge +1 lies 0.36 eV higher. No negative state was found to be stable in the gap.", "Counting from the valence-band top, the study from r²SCAN's energies, in the same gap, has (+2/0) at 1.80 eV.", "At a charge of +2, one S atom nearby moves 1.2 Å away from the site, and then has 4 O at 1.43 to 1.70 Å. At a charge of 0, its nearest S (at first 1.46 Å away) moves about 0.3 Å inwards.", "At a charge of 0, HSE06 leaves a force of 0.8 eV/Å, net of any in the perfect cell, on an atom, so that state might gain up to some tenths of an eV by relaxing.", "It didn't settle on every site, so a lower one may have been missed. No run was made at a negative charge, since the search stops where PBEsol shows no level of the defect's own for more electrons, so such a state isn't ruled out.", "HSE06 often makes so wide a gap too narrow, by a few tenths of an eV or, in the widest, by over 2 eV, so levels may lie further from one edge or both than is given, and one just inside the true gap may be missed."]}, "run_times": {"this_property": ["Our DFT code, r²SCAN single point (28 atoms, 36 k-points): 11 s on 4 vCPUs (AMD EPYC).", "Our DFT code, HSE06 single point (28 atoms, 20 k-points): 59 s on 16 vCPUs (AMD EPYC).", "Our DFT code, r²SCAN single point with band energies (28 atoms, 64 k-points, bands at 4 k-points): 9 s on 16 vCPUs (AMD EPYC).", "Our DFT code, r²SCAN DFPT Γ-point phonons, permittivity and Born charges with their ground state (28 atoms, 36 k-points, further k-points of its own for the field's response): 91 s on 16 vCPUs (AMD EPYC).", "pydefect, finite-size charge corrections, 10 runs: 2 to 3 s each on 4 vCPUs (AMD EPYC), summing to 24 s.", "Its runs, timed or not, include those on the perfect crystal, and the semilocal search for the defect's structures."]}}